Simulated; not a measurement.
{"formula": "KBr", "space_group": "Fm-3m", "property": "sound speeds, the Debye temperature, and rough estimates of the thermal conductivity", "method": {"name": "Christoffel's equation for sound, starting from the crystal as relaxed in BEEF-vdW", "program": "VASP 6.6.1", "run_in": "BEEF-vdW", "by_quantity": ["Debye temperature, longitudinal speed of sound, transverse speed of sound: BEEF-vdW, from the elastic constants"], "in_general": "The elastic constants, from strained cells in the ground state's own method, give the speeds and the Debye temperature. Cahill's model gives the conductivity of a glass, and Slack's formula a rough one for the crystal, with no scattering calculated and the anharmonicity guessed from Poisson's ratio. In our test on 51 measured crystals, with r²SCAN's elastic constants, Slack's was typically off by a factor of 2.6, either way. The ground state's own program gives the stresses. Our own scripts fit the elastic constants to them, and apply the published formulas."}, "values": {"longitudinal_sound_speed_of_a_polycrystal_in_km/s": 3.12, "shear_sound_speed_of_a_polycrystal_in_km/s": 1.78, "Debye_mean_of_the_sound_speeds_in_km/s": 1.93, "highest_sound_speed_in_any_direction_in_km/s": 3.59, "lowest_sound_speed_in_any_direction_in_km/s": 1.46, "acoustic_impedance_of_a_polycrystal_in_MRayl": 8.0, "Debye_temperature_from_the_elastic_constants_in_K": 170, "least_lattice_thermal_conductivity_at_300_K_by_Cahill's_model_in_W/(m_K)": 0.32, "lattice_thermal_conductivity_at_300_K_by_Slack's_formula_in_W/(m_K)": 2.8}, "structure": {"cell": {"a": 6.766}, "sites": [["K", "4a", 0, 0, 0], ["Br", "4b", 0.5, 0.5, 0.5]], "relaxed_in": "BEEF-vdW", "starting_structure": "a measured one from the Crystallography Open Database"}, "notes_on_the_results": {"notes": ["Sound, from the elastic constants by VASP's BEEF-vdW: in a polycrystal 3.12 km/s lengthwise and 1.78 in shear, from a bulk modulus of 14.0 GPa, a shear modulus of 8.1 GPa and a density of 2.55 g/cm³. Its acoustic impedance is 8.0 MRayl.", "The three waves' speeds in km/s are 3.59, 1.46 and 1.46 along a. Over all directions they range from 1.46 to 3.59.", "Debye temperature: 170 K, from a mean speed of 1.93 km/s, which is over the single crystal's directions and weights the slowest waves most.", "Cahill's model gives 0.32 W/(m K) at 300 K for the conductivity that its lattice would have as a glass, which is roughly the least that it could have.", "Slack's formula gives 2.8 W/(m K) at 300 K, for 2 atoms in the primitive cell and a Grüneisen parameter of 1.54, which is only guessed from Poisson's ratio, 0.26. No scattering of phonons was calculated."]}, "run_times": {"this_calculation": ["The learned potential PET-OMat, finite-difference Hessian to precondition DFT's relaxation, 2 runs (2 atoms): 1 s each on 4 vCPUs (AMD EPYC).", "VASP, BEEF-vdW relaxation in a fixed cell for the elastic constants, 2 runs (2 atoms, 6×6×6 k-mesh, 1 step): 15 to 24 s each on 16 vCPUs (AMD EPYC).", "Together these used 11 vCPU-minutes."]}}